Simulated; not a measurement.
{"step": "Ir(cyclo[C(CH2)CHCHCHCH])(cod)* → Ir(cod)* + cyclo[C(CH2)CHCHCHCH]*", "abbreviations": {"cod": "1,5-cyclooctadiene, C8H12"}, "face": "Ir(111)", "about": "Part of a network of reactions for the thermal atomic layer deposition of Ir on itself. The slab was cut from the crystal at rev-vdW-DF2's lattice (a = 3.859 Å), and is 11.1 Å thick, with its lowest 67% of atoms held. In rev-vdW-DF2's tests of this slab with Cl, CO and an adatom, a finer k-mesh than the energies' moved an energy of adsorption by up to 0.02 eV (1.0%), a wider cell (where the site was the same) by 0.05 eV (2.3%), and more held layers by 0.06 eV (2.9%), where the percentages are of those energies' mean size.", "method": "Plane-wave PAW DFT in our DFT code. rev-vdW-DF2 made the structures and vibrations, from starts that learned potentials proposed, and r²SCAN+rVV10, optB88-vdW and RPBE are single points on those structures. optB88-vdW is close kin to rev-vdW-DF2, so their agreement shows little, and RPBE has no dispersion, so it binds large fragments too weakly. A star marks what is adsorbed. Each fragment is alone in its cell on a clean face, where a film that grows is crowded and rough. Energies are electronic, with no zero-point energy unless they say so. The slab is Ir150, with its lowest 100 atoms held, in a cell of 1.61 nm² by 30 Å, with a dipole correction. Its k-mesh is 2×2 shifted for structures and 3×3 shifted for energies, which are extrapolated from a Gaussian smearing of 0.2 eV. Each energy had a search for lower electronic states. rev-vdW-DF2's also tested for a magnet, and the other methods have spin only where it found one. Wavenumbers are with the slab held still, so by the reduced mass the stretch of a bond to one of its atoms is too low, by up to about half where that atom is much the lighter. Reactants and products are each at their lowest found, and apart, from runs that aren't among those timed here. Atoms count as bonded within 1.22 times the sum of their covalent radii plus 0.1 Å, and hollows of different stacking aren't told apart.", "search": "The learned potential PET-MAD began 32 scans, and refined the lowest, which it also tried at 24 other places. Another learned potential climbed from 32 copies of the lowest tops. DFT tried 2 of the lowest paths, and a lower one may exist. Moves between sites and conformers are taken to be faster than the step. One calculator jumped between all these structures, which is the likely cause of any warning on its trajectory's energy.", "known_errors": ["Against 15 barriers of small molecules on Ru, Rh, Ir and NiAl, derived from measurements (three are those of functionals that match molecular beams, one of them RPBE), the mean absolute error was 0.41 eV (46% of the mean size) in rev-vdW-DF2, 0.50 (55%) in r²SCAN+rVV10, 0.35 (39%) in optB88-vdW and 0.16 (18%) in RPBE. On average rev-vdW-DF2 put the 7 from the gas 0.56 eV (77%) too low, the 5 splittings on the surface 0.29 eV (31%) too low and the 3 recombinations 0.28 eV (22%) too high. In rev-vdW-DF2, 29 differences between them of over 0.2 eV (0.87 on average) were 58% off, and 86% had the right sign. So rev-vdW-DF2 missed our pass mark (0.2 eV and 25%, with differences under 50% off and 85% right in sign). RPBE met it. Trends between faces are barely tested. No measured case had a halogen, a precursor or a large ligand, or was on Mo or a silicide.", "In all 26 whole reactions that were checked against tabulated enthalpies (of metal halides, carbonyls and RuO₄), all four methods put the way from the gaseous precursor to the film too far uphill, by a mean 1.6 to 1.9 eV a molecule (47% to 57% of the mean size). Their spread doesn't show this error, and how it's shared among the steps is unknown.", "A random 162 steps were searched again on PET-MAD alone, about three times as hard and from another seed. In rev-vdW-DF2 its top was over 0.1 eV lower (about 14% of a typical barrier) in 24, and that much higher in 11. Only 10 of the lower ones were converged saddles that lead to the products, and those were at most 0.5 eV lower.", "As a test of the program alone, VASP made r²SCAN+rVV10 single points on the same structures for 1099 steps of smaller fragments without spin. Its barriers differed from our DFT code's by a mean 0.004 eV (0.6% of their mean size), and by at most 0.03."], "outcome": "The top is a saddle that was converged on DFT's forces, with a negative curvature along its mode. DFT relaxations from its two sides gave the structures before and after it. Those could stop at 0.05 eV/Å, so either may be a shelf and no true minimum.", "top_above_the_reactants_eV": {"rev-vdW-DF2": 0.43, "r²SCAN+rVV10": 0.5, "optB88-vdW": 0.41, "RPBE": 0.37, "range": "0.13 eV, 30% of their mean size (0.09 eV without RPBE)"}, "reaction_energy_eV": {"rev-vdW-DF2": -0.49, "r²SCAN+rVV10": -0.54, "optB88-vdW": -0.5, "RPBE": -0.85, "range": "0.36 eV, 61% of their mean size (0.05 eV without RPBE)", "signs": "agree"}, "rates": {"about": "By transition-state theory, at kT/h over the highest in free energy of the top and the two sides, with no tunnelling, diffusion or count of equivalent paths. Where two fragments meet, a constant is per site, and is to be multiplied by both coverages. The adsorbate's atoms vibrate harmonically on a rigid slab, with imaginary modes and those under 50 cm⁻¹ raised to that, which understates the entropy of what is loosely bound.", "°C": [200, 300, 400], "forward": {"rev-vdW-DF2_zero_point_change_to_the_top_eV": -0.07, "rev-vdW-DF2_prefactor_over_the_top_at_300_°C_per_s": "1.6e+13", "log10_rate_constant_per_s": {"rev-vdW-DF2": [9.2, 10.0, 10.5], "r²SCAN+rVV10": [8.5, 9.4, 10.0], "optB88-vdW": [9.4, 10.2, 10.7], "RPBE": [9.9, 10.6, 11.0], "range": [1.4, 1.2, 1.0], "range_without_RPBE": [0.9, 0.8, 0.7]}}, "backward": {"rev-vdW-DF2_zero_point_change_to_the_top_eV": -0.04, "rev-vdW-DF2_prefactor_over_the_top_at_300_°C_per_s": "1.9e+12", "log10_rate_constant_per_s": {"rev-vdW-DF2": [2.8, 4.5, 5.7], "r²SCAN+rVV10": [1.6, 3.5, 4.8], "optB88-vdW": [3.0, 4.6, 5.8], "RPBE": [-0.3, 1.9, 3.5], "range": [3.3, 2.7, 2.3], "range_without_RPBE": [1.4, 1.1, 1.0]}}}, "in_rev-vdW-DF2": {"apart": {"Ir(cyclo[C(CH2)CHCHCHCH])(cod)*": "Ir to 3 Ir; C to 1 Ir (×4)", "Ir(cod)*": "Ir to 3 Ir", "cyclo[C(CH2)CHCHCHCH]*": "C to 1 Ir (×5)"}, "along_the_path": {"before": {"eV_against_the_top_on_the_structures_mesh": -0.33, "parting_Ir1–C10_Å": 2.13, "bonded": "Ir to 3 Ir; C to 1 Ir (×5)"}, "top": {"eV_against_the_top_on_the_structures_mesh": 0.0, "parting_Ir1–C10_Å": 2.54, "bonded": "Ir to 3 Ir; C to 1 Ir (×5)"}, "after": {"eV_against_the_top_on_the_structures_mesh": -0.67, "parting_Ir1–C10_Å": 3.18, "bonded": "Ir to 3 Ir; C to 1 Ir (×5)"}}, "at_the_top": {"bonds_to_the_slab_Å": {"Ir1–Ir(s)": [2.53, 2.71, 2.77], "C2–Ir(s)": [2.15], "C5–Ir(s)": [2.35], "C6–Ir(s)": [2.12], "C8–Ir(s)": [2.17], "C12–Ir(s)": [2.21]}, "own_bonds_Å": {"C2–C5": 1.47, "C5–C6": 1.48, "C6–C8": 1.51, "C8–C10": 1.47, "C5–C12": 1.45, "C10–C12": 1.48, "Ir1–C14": 2.18, "Ir1–C16": 2.19, "C14–C16": 1.42, "C16–C18": 1.53, "C18–C21": 1.54, "Ir1–C24": 2.19, "C21–C24": 1.51, "Ir1–C26": 2.17, "C24–C26": 1.42, "C26–C28": 1.52, "C14–C31": 1.51, "C28–C31": 1.54}, "bader_charge_e": 0.06, "bader_charges_e": {"Ir1": 0.32, "C2": -0.09, "C5": -0.06, "C6": -0.09, "C8": -0.09, "C10": -0.09, "C12": -0.08, "C14": -0.08, "C16": -0.1, "C18": 0.05, "C21": 0.05, "C24": -0.09, "C26": -0.08, "C28": 0.05, "C31": 0.04}, "work_function_eV": {"clean": 5.75, "with_it": 4.4}, "d_band_centre_of_the_bonded_atoms_when_clean_eV": -2.13, "largest_move_of_a_slab_atom_Å": 0.13, "wavenumbers_cm-1": "237i 40 57 68 75 100 120 141 166 177 198 234 254 267 292 333 344 352 370 385 416 443 472 495 497 561 593 628 647 673 679 729 766 774 793 806 822 843 848 857 859 873 881 919 937 950 954 957 972 978 995 996 1005 1016 1050 1074 1127 1143 1157 1165 1188 1191 1214 1221 1238 1250 1276 1279 1288 1305 1314 1340 1341 1350 1406 1414 1425 1435 1437 1446 1460 2890 2907 2921 2939 2944 2945 2950 2969 2976 2984 2989 2994 3011 3015 3037 3043 3062 3080", "structure_Å": "Ir1 0.00 0.00 2.15; C2 -3.61 -4.94 2.20; H3 -3.43 -5.91 2.68; H4 -4.49 -4.43 2.61; C5 -2.41 -4.10 2.13; C6 -1.05 -4.69 2.06; H7 -0.84 -5.57 2.68; C8 -0.09 -3.52 2.17; H9 0.87 -3.70 2.65; C10 -0.87 -2.35 2.58; H11 -0.62 -1.91 3.55; C12 -2.29 -2.66 2.29; H13 -3.10 -2.06 2.70; C14 1.70 0.87 3.22; H15 2.60 0.73 2.61; C16 1.24 -0.27 3.94; H17 1.81 -1.19 3.79; C18 0.50 -0.14 5.27; H19 0.78 -0.98 5.92; H20 0.84 0.77 5.78; C21 -1.04 -0.12 5.10; H22 -1.51 0.49 5.89; H23 -1.44 -1.14 5.24; C24 -1.46 0.39 3.74; H25 -2.45 0.06 3.39; C26 -0.99 1.62 3.20; H27 -1.66 2.10 2.47; C28 -0.06 2.57 3.93; H29 -0.25 2.51 5.01; H30 -0.30 3.60 3.62; C31 1.43 2.30 3.62; H32 2.07 2.57 4.48; H33 1.74 2.94 2.78; Ir(s) -1.22 -0.56 0.01; Ir(s) 1.61 -0.61 0.06; Ir(s) 0.22 1.77 0.04; Ir(s) -3.92 -5.33 0.11; Ir(s) -2.56 -2.91 0.11; Ir(s) -1.12 -5.35 0.04; Ir(s) 0.24 -2.98 0.09"}}, "notes": ["Whatever has over nine atoms other than H is in a wider cell than the rest. Each energy is taken against its own cell's clean slab."], "doubts": ["Some of these results are doubtful; see the notes after them."], "notes_on_the_results": {"doubts": ["Ir(cyclo[C(CH2)CHCHCHCH])(cod)* has a ring that lies on the slab, and holds its Ir by only one carbon, so it's well on the way to splitting."]}, "run_times": ["a search for a fragment's poses with the learned potential PET-MAD (183 atoms): 2,111 s on 16 vCPUs (AMD EPYC).", "a search for a step's saddles with the learned potential PET-MAD (183 atoms): 2,203 s on 16 vCPUs (AMD EPYC).", "rev-vdW-DF2 search for a saddle and its ends in our DFT code, with the learned potential PET-MAD choosing the steps, 2 runs (183 atoms): 1,020 to 2,478 s each on 16 vCPUs (AMD EPYC).", "rev-vdW-DF2 relaxation of a slab in our DFT code (150 atoms): 177 s on 16 vCPUs (AMD EPYC).", "a run of our DFT code that needed more memory, 2 runs (150 to 183 atoms): 260 to 315 s each on 16 vCPUs (AMD EPYC).", "rev-vdW-DF2 single point on a slab in our DFT code, with a search for lower electronic states, 2 runs (150 to 183 atoms): 962 to 1,199 s each on 32 vCPUs (AMD EPYC, Intel Xeon).", "r²SCAN+rVV10 single point on a slab in our DFT code, with a search for lower electronic states, 2 runs (150 to 183 atoms): 475 to 996 s each on 16 vCPUs (AMD EPYC).", "optB88-vdW single point on a slab in our DFT code, with a search for lower electronic states, 2 runs (150 to 183 atoms): 189 to 315 s each on 16 vCPUs (AMD EPYC).", "RPBE single point on a slab in our DFT code, with a search for lower electronic states, 2 runs (150 to 183 atoms): 123 to 232 s each on 16 vCPUs (AMD EPYC).", "rev-vdW-DF2 single point on a slab in our DFT code, with a search for lower electronic states (150 atoms): 111 s on 16 vCPUs (AMD EPYC).", "searches for saddles and their ends with a learned potential, and not DFT (183 atoms): 25 s on one shared H100.", "rev-vdW-DF2 force constants of an adsorbate by finite differences in our DFT code, 6 runs (183 atoms): 2,233 to 3,343 s each on 16 vCPUs (AMD EPYC)."]}